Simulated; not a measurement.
{"formula": "LaP5O14", "space_group": "P1", "property": "effective masses", "method": {"name": "r²SCAN without spin–orbit coupling or phonons, as the bare bands' conductivity masses, averaged over each edge's carriers at 300 K", "program": "The DFT code and BoltzTraP2 26.3.1"}, "notes": ["A carrier's mass is the harmonic mean over directions.", "The distance to the next band is the least at one k-point, among the states within 0.1 eV of the edge.", "A density-of-states mass gives the effective density of states at 300 K, and can lie under the conductivity mass where a band isn't parabolic.", "Values are capped at 50 mₑ. A heavier mass is only rough, and the interpolation's noise can make it far too light.", "Coordinates of k are in the reciprocal axes of the conventional cell.", "The remaining notes are on the crystal's structure and ground state.", "The gap in r²SCAN is typically 20 to 30% too narrow, by our tests."], "caution": "Some of these results are doubtful; see the notes after them.", "values": {"electron_mass_mₑ": "over 50", "electron_masses_by_direction_mₑ": {"at 2° from a": "over 50", "at 11° from the normal to the ac plane": "over 50", "at 7° from the normal to the ab plane": "over 50"}, "electron_density_of_states_mass_mₑ": 45, "effective_density_of_conduction_states_at_300_K_per_cm3": 7.6e+21, "conduction_bottom_at": "zone-boundary point k = (0.5, 0, 0.5)", "distance_to_the_next_conduction_band_eV": 0.0, "hole_mass_mₑ": 33, "hole_masses_by_direction_mₑ": {"at 3° from a": 15, "at 15° from [01−1]": "over 50", "at 20° from [1−1−1]": "over 50"}, "hole_density_of_states_mass_mₑ": 15, "effective_density_of_valence_states_at_300_K_per_cm3": 1.5e+21, "valence_top_at": "zone-boundary point k = (0, 0.5, 0.5)", "distance_to_the_next_valence_band_eV": 0.03}, "structure": {"cell": {"a": 7.273, "b": 9.006, "c": 9.314, "alpha": 82.16, "beta": 77.07, "gamma": 69.63}, "sites": [["La", "1a", -0.0006, -0.0012, 0.0032], ["La", "1a", 0.4723, 0.5022, 0.4674], ["P", "1a", 0.2671, 0.3987, 0.1572], ["P", "1a", 0.3251, 0.9539, 0.4351], ["P", "1a", 0.3686, 0.116, 0.6731], ["P", "1a", 0.3803, 0.5842, 0.8821], ["P", "1a", 0.4333, 0.0564, 0.1291], ["P", "1a", 0.7927, 0.9345, 0.6808], ["P", "1a", 0.8065, 0.465, 0.9105], ["P", "1a", 0.8524, 0.62, 0.1478], ["P", "1a", 0.8882, 0.6028, 0.6033], ["P", "1a", 0.9028, 0.1114, 0.4081], ["O", "1a", 0.044, 0.4959, 0.2101], ["O", "1a", 0.0946, 0.591, 0.5319], ["O", "1a", 0.1162, 0.089, 0.4485], ["O", "1a", 0.2058, 0.1161, 0.8001], ["O", "1a", 0.233, 0.7388, 0.9249], ["O", "1a", 0.2576, 0.2286, 0.1542], ["O", "1a", 0.3178, 0.7944, 0.4307], ["O", "1a", 0.3265, 0.4422, 0.9888], ["O", "1a", 0.3345, 0.9564, 0.0849], ["O", "1a", 0.3697, 0.2596, 0.5762], ["O", "1a", 0.3967, 0.4127, 0.2508], ["O", "1a", 0.4059, 0.9696, 0.5717], ["O", "1a", 0.4218, 0.5318, 0.7313], ["O", "1a", 0.4639, 0.0088, 0.3003], ["O", "1a", 0.5744, 0.0423, 0.7364], ["O", "1a", 0.5834, 0.577, 0.9287], ["O", "1a", 0.6193, 0.0802, 0.0451], ["O", "1a", 0.6746, 0.5822, 0.2305], ["O", "1a", 0.7416, 0.5964, 0.5198], ["O", "1a", 0.7697, 0.2657, 0.464], ["O", "1a", 0.7834, 0.7627, 0.6974], ["O", "1a", 0.8374, 0.3024, 0.9738], ["O", "1a", 0.8425, 0.9677, 0.5087], ["O", "1a", 0.869, 0.7801, 0.135], ["O", "1a", 0.9027, 0.5634, 0.9793], ["O", "1a", 0.899, 0.4717, 0.7426], ["O", "1a", 0.9275, 0.0744, 0.2543], ["O", "1a", 0.9306, 0.9583, 0.7613]], "relaxed_in": "r²SCAN", "starting_structure": "a guess, made by putting other elements into another crystal's structure, and relaxing or resizing it with learned potentials"}, "ground_state": {"method": "r²SCAN", "program": "dft", "energy_above_hull_meV_per_atom": 7, "magnetic_order": "none"}, "notes_on_the_results": {"notes": ["The conduction band comes within 0.02 eV of its bottom at the zone-boundary point k = (0, 0.5, 0.5) too.", "Electrons, whose edge lies at the zone-boundary point k = (0.5, 0, 0.5): 1300 mₑ at 2° from a, 3400 at 11° from the normal to the ac plane and 4800 at 7° from the normal to the ab plane, with a harmonic mean of 2400. Their band comes within 0.02 eV of that edge at the zone-boundary point k = (0, 0.5, 0.5), where the gap counts as direct. Their density-of-states mass, with all bands and valleys, is 45.2 mₑ. At the edge's own wavevector, the next band lies 0.01 eV higher. Among the states within 0.1 eV of the edge, that vertical distance falls to zero.", "Holes, whose edge lies at the zone-boundary point k = (0, 0.5, 0.5): 14.6 mₑ at 3° from a, 84 at 15° from [01−1] and 100 at 20° from [1−1−1], with a harmonic mean of 33.2. Their density-of-states mass, with all bands and valleys, is 15.1 mₑ. At the edge's own wavevector, the next band lies 0.05 eV lower. Among the states within 0.1 eV of the edge, that vertical distance falls to about 0.03 eV.", "HSE06 puts the conduction bottom at Γ, so the electrons' masses may differ from these.", "The remaining notes are on the crystal's structure and ground state.", "The crystal lies 7 meV per atom above another structure of this formula, one from the Materials Project in space group P2_1/c."], "on_the_method": {"known_error": "We have no test on bands as narrow as its electrons' and holes', whose masses depend strongly on the functional, and whose real carriers often hop as small polarons."}}, "run_times": {"this_property": ["r²SCAN single point with band energies, 4 runs (40 atoms, 24 k-points): from 39 s (bands at 54 k-points) to 2.4 min (bands at 320 k-points) on 16 vCPUs (AMD EPYC), summing to 6.2 min.", "BoltzTraP2, band interpolation and Boltzmann transport (40 atoms, 23 bands, 75 irreducible k-points): 7 s on 4 vCPUs (AMD EPYC).", "Together these used 1.7 vCPU-hours."]}}